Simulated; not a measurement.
{"formula": "Y2MgRh4As3", "space_group": "P-4m2", "property": "Bader charges", "method": {"name": "r²SCAN, with Bader's analysis of the density", "program": "our DFT code", "known_error": "In our tests on over 100 crystals, our DFT code's and VASP's mean charges of an element differed by 0.01 e in the median, and by about 0.3 e at most, in perchlorates, where our DFT code's match a calculation with all the electrons."}, "notes": ["Sites are numbered by element in the order of the structure's list, and are given only where an element's atoms differ by 0.05 e or more.", "A Bader charge is not an oxidation state: in a salt it's usually smaller, and in an alloy it also counts how the atoms share the space.", "Our own script averages the atoms' charges, and gives any maximum of the density on a bond between two like atoms of a non-metal or metalloid to those atoms.", "Electrons between the atoms, as in an electride, count as an atom's unless the density has a maximum there."], "values": {"mean_charges_e": {"Y": 1.78, "Mg": 1.58, "Rh": -0.86, "As": -0.56}, "charges_of_unlike_sites_e": {"Rh1": -0.39, "Rh2": -0.41, "Rh3": -1.33, "As1": -0.92, "As2": -0.38}, "mean_basin_volumes_Å3": {"Y": 15.2, "Mg": 5.6, "Rh": 20.6, "As": 19.3}}, "structure": {"cell": {"a": 3.999, "c": 11.027}, "sites": [["Y", "2g", 0, 0.5, 0.2588], ["Mg", "1a", 0, 0, 0], ["Rh", "1c", 0.5, 0.5, 0.5], ["Rh", "1d", 0, 0, 0.5], ["Rh", "2g", 0, 0.5, 0.8462], ["As", "1b", 0.5, 0.5, 0], ["As", "2g", 0, 0.5, 0.6325]], "relaxed_in": "r²SCAN", "starting_structure": "a calculated one from the Alexandria database"}, "ground_state": {"method": "r²SCAN", "program": "our DFT code", "energy_above_hull_meV_per_atom": 65, "magnetic_order": "none"}, "run_times": {"this_property": ["Our DFT code, r²SCAN single point with Bader charges (10 atoms, 486 k-points): 46 s on 4 vCPUs (AMD EPYC)."]}}